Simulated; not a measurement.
{"formula": "NbNiZn", "space_group": "P-62m", "property": "relaxed structure and formation energy", "method": {"name": "r²SCAN", "program": "dft", "known_error": "On alloys and other crystals with few anions or none in our tests, it missed measured formation enthalpies by 0.05 eV per atom and volumes by 1.5% on average. Its competing phases and elements may have used any of our builds. Put on one zero, their energies agreed within 0.13 meV per atom in nine of ten, but about one magnetic run in fifty ended in another state."}, "notes": ["A learned potential took the relaxation's first steps, and DFT finished it. No distortion of lower symmetry was looked for, except any that an order of spins or orbitals brings, so the crystal may be unstable against one.", "The hull is built from a list of measured and predicted phases of these elements, in the same method. Most of those were relaxed by a learned potential and then loosely by DFT, which in a few left the potential's cell as it was.", "In our tests the cohesive energies of 22 transition metals missed by 0.4 eV per atom on average, and a compound carries its elements' errors in proportion.", "The states at the Fermi level are averaged over about 0.1 eV.", "A label such as Ni1 counts that element's sites, in the structure's order.", "The formation energy is relative to bcc Nb, ferromagnetic fcc Ni and hcp Zn.", "Our list of phases has no other structure of this formula, so none was compared."], "values": {"formation_energy_eV_per_atom": -0.217, "energy_above_hull_meV_per_atom": 30, "cohesive_energy_eV_per_atom": 4.4, "band_gap_eV": 0.0, "states_at_fermi_level_per_eV_per_atom": 0.47, "unenhanced_sommerfeld_coefficient_mJ_per_K2_per_mol_of_atoms": 1.11, "density_g_per_cm3": 8.74, "volume_Å3_per_atom": 13.74, "magnetic_order": "none", "dimensions_of_bonding": 3, "is_polar": false, "nearest_neighbours_Å": {"Ni–Zn": 2.49, "Nb–Ni": 2.65}, "neighbours": {"Nb": "5 Ni (4 at 2.65 and 1 at 2.71 Å), 2 Nb at 2.75 Å and 6 Zn (2 at 2.78 and 4 at 2.81 Å)", "Ni1": "6 Zn at 2.49 Å, 3 Nb at 2.71 Å and 2 Ni at 2.75 Å", "Ni2": "3 Zn at 2.58 Å, 6 Nb at 2.65 Å and 2 Ni at 2.75 Å", "Zn": "4 Ni (2 at 2.49 and 2 at 2.58 Å), 2 Zn at 2.75 Å and 6 Nb (2 at 2.78 and 4 at 2.81 Å) [anticuboctahedron]"}, "lowest_mixture_of_other_formulas": [{"formula": "NbZn2", "space_group": "P6_3/mmc", "share_of_atoms": 0.5, "formation_energy_eV_per_atom": -0.232, "structure_is_from": "the Materials Project"}, {"formula": "NbNi3", "space_group": "Pmmn", "share_of_atoms": 0.356, "formation_energy_eV_per_atom": -0.281, "structure_is_from": "the Materials Project"}, {"formula": "Nb7Ni6", "space_group": "R-3m", "share_of_atoms": 0.144, "formation_energy_eV_per_atom": -0.21, "structure_is_from": "the Materials Project"}], "energy_above_that_mixture_meV_per_atom": 30}, "structure": {"cell": {"a": 7.209, "c": 2.748}, "sites": [["Nb", "3f", 0.376, 0, 0], ["Ni", "1a", 0, 0, 0], ["Ni", "2d", "1/3", "2/3", 0.5], ["Zn", "3g", 0.712, 0, 0.5]], "relaxed_in": "r²SCAN", "before_relaxation": {"source": "a calculated one from the Alexandria database", "space_group": "P-62m", "cell": {"a": 7.29, "c": 2.775}, "sites": [["Nb", "3f", 0.3751, 0, 0], ["Ni", "1a", 0, 0, 0], ["Ni", "2d", "1/3", "2/3", 0.5], ["Zn", "3g", 0.711, 0, 0.5]]}}, "notes_on_the_results": {"notes": ["Weak moments appear on a coarse mesh of k-points, but not on the finest."]}, "run_times": {"relaxation_and_ground_state": ["The learned potential PET-OMat, first guess at the structure, which DFT may not use (9 atoms): 9 s on 4 vCPUs (Intel Xeon).", "r²SCAN single point, 10 runs (9 atoms): from 12 s (325 k-points, light settings) to 86 s (468 k-points, spin-polarised, light settings) on 4 vCPUs, summing to 6.3 min.", "r²SCAN single point, 3 runs (18 atoms, spin-polarised, light settings): from 19 s (175 k-points) to 32 s (234 k-points) on 16 vCPUs, summing to 72 s.", "r²SCAN relaxation, 4 runs (9 atoms, spin-polarised): from 24 s (350 k-points, 5 steps) to 49 s (882 k-points, 6 steps) on 16 vCPUs (AMD EPYC), summing to 2.5 min.", "r²SCAN single point with band energies (9 atoms, 504 k-points, bands at 168 k-points): 2.0 min on 4 vCPUs (Intel Xeon).", "Together these used 93 vCPU-minutes."]}}